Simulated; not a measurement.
{"material": "PbHfO₃/LaInO₃ on YSc₀.₂₅Lu₀.₇₅O₃(001)", "family": "junctions of perovskite oxides", "design": {"substrate": "YSc0.25Lu0.75O3", "face": "001", "first": "PbHfO3", "second": "LaInO3"}, "junction": "PbHfO₃/LaInO₃ on YSc₀.₂₅Lu₀.₇₅O₃(001)", "structure": "perovskite", "substrate": "YSc₀.₂₅Lu₀.₇₅O₃", "face": "(001)", "method": {"program": "dft", "version": "0.2.0 for most permittivities and relaxations of superlattices", "settings": "PAW at 520 eV. Each layer is relaxed in r²SCAN as a strained bulk crystal. Its band edges are those of a dielectric-dependent hybrid, which is PBE0 with its share of exact exchange set once to the inverse of the layer's electronic permittivity in r²SCAN. r²SCAN adds the shifts from a finer k-mesh and from spin–orbit coupling. The potentials at the atoms of an r²SCAN superlattice line up the two layers, whose middles are held while the interfaces relax, and the barriers are the mean of its two interfaces'."}, "check_against_measurements": {"summary": "The barrier for holes was compared with five measured junctions (Schafranek et al., 2011; Treske et al., 2015; Baniecki et al., 2017; Kim et al., 2019; Hoffmann et al., 2026), which are too few for a verdict. Two of the five are photoemission values that their authors think 0.3 and 0.4 eV too small, and two more junctions were left out since laboratories disagree. Its mean error was 0.58 eV in a value, more than the measured values' mean size of 0.34 eV, and 0.43 eV in a change between two junctions, which beats predicting no change (0.73 eV) only through one of the five. Two barriers calculated as 1.1 eV were measured as 0.16 and 0.30 eV, and one calculated as −0.54 eV as 0.15 eV. HSE06, which hadn't been chosen beforehand, did better on the same five, with 0.37 eV in a value and 0.16 eV in a change. The barrier for electrons did worse than predicting no change, with a mean error of 1.2 eV on six junctions, whose values were derived from valence offsets and gaps, or from tunnelling fits that their authors call underestimates (Kim et al., 2017 and 2019; Cho et al., 2021). Alloys and the gaps are unchecked.", "properties": {"barrier for holes": {"bar": "missed, with too few cases, an error in a change of 0.43 eV, against a bar of 0.35 and 0.73 for predicting no change, and an error in a value of 0.58 eV, against a bar of 0.17", "least_change_taken_as_resolved": "0.75 eV"}}, "failed": {"barrier for electrons": "an error in a change of 0.83 eV, against a bar of 0.13 and 0.27 for predicting no change"}}, "warnings": "An alloy is one small ordered cell, the interfaces are undoped, and the atoms don't vibrate. Whether a layer could be grown, or would relax its strain, separate or take another structure, is untested. Each bulk layer keeps a centre of inversion, so a ferroelectric is calculated unpolarised. The superlattice's free planes can polarise. In five junctions with a titanate, barring their moves in the plane changed the r²SCAN line-up by up to 0.05 eV. Relaxed in the DFT code's r²SCAN, eleven alloys' lattice constants lay from 0.1% below to 0.8% above the interpolated ones, so an alloy's strains can be out by that much. Two B cations in equal amounts are in rock-salt order, whose gap may be far from a random alloy's. The layers share an AO plane at one interface and a BO₂ plane at the other, and the barriers are the mean of the two. Those planes leave no charge even where the cations' valences differ, so any electron gas is left out.", "definitions": "The barrier for electrons is the second layer's conduction edge less the first's, and that for holes is the first's valence edge less the second's. Of the four methods, the last is the result, and the only one that the check against measurements speaks of. The substrate only sets the lattice in the plane. Strain is positive under tension, against a lattice that in an alloy is interpolated linearly between calculated ones.", "barriers_from_the_first_layer_into_the_second_eV": {"r²SCAN": {"electrons": 0.337, "holes": 0.158}, "HSE06": {"electrons": 0.382, "holes": 0.39}, "dielectric-dependent hybrid": {"electrons": 0.497, "holes": 0.609}, "that hybrid with spin–orbit coupling": {"electrons": 0.872, "holes": 0.599}}, "calculated_alignment": "straddling (type I)", "layers": [{"material": "PbHfO₃", "is_an_ordered_model_of_an_alloy": false, "strains_along_the_cell_vectors_in_the_plane_percent": [-1.81, -1.81], "principal_strains_in_the_plane_percent": [-1.81, -1.81], "strain_along_the_growth_percent": 1.59, "mean_bonds_A": {"Hf–O": 2.079}, "mean_B_O_B_angles_degrees": {"in the plane": 156.4, "across the plane": 162.6}, "electronic_permittivity_r2scan": 5.79, "share_of_exact_exchange": 0.173, "orbitals_of_the_edges_r2scan": {"valence": {"O 2p": 0.755, "Pb 6s": 0.236}, "conduction": {"O 2s": 0.151, "O 2p": 0.083, "Hf 5s": 0.01, "Hf 6s": 0.006, "Hf 5d": 0.049, "Pb 6p": 0.699}}, "gap_eV": {"r²SCAN": 3.077, "HSE06": 3.637, "dielectric-dependent hybrid": 3.792, "that hybrid with spin–orbit coupling": 3.427}, "structure_before_relaxing_A": {"symbols": ["O", "O", "O", "O", "O", "O", "O", "O", "O", "O", "O", "O", "Hf", "Hf", "Hf", "Hf", "Pb", "Pb", "Pb", "Pb"], "cell": [[5.709, 0.0, 0.0], [0.0, 5.709, 0.0], [0.0, 0.0, 8.312401]], "positions": [[1.284525, 1.569975, -0.207816], [4.139025, 1.284525, 0.207816], [1.569975, 4.424475, -0.207816], [4.424475, 4.139025, 0.207816], [0.285442, 0.0, 2.0781], [2.569058, 2.8545, 2.0781], [1.284525, 1.569975, 4.364016], [4.139025, 1.284525, 3.948384], [1.569975, 4.424475, 4.364016], [4.424475, 4.139025, 3.948384], [-0.285442, 0.0, 6.2343], [3.139942, 2.8545, 6.2343], [0.0, 0.0, 0.0], [2.8545, 2.8545, 0.0], [0.0, 0.0, 4.1562], [2.8545, 2.8545, 4.1562], [2.8545, 0.0, 2.0781], [0.0, 2.8545, 2.0781], [2.8545, 0.0, 6.2343], [0.0, 2.8545, 6.2343]]}, "structure_after_relaxing_A": {"symbols": ["O", "O", "O", "O", "O", "O", "O", "O", "O", "O", "O", "O", "Hf", "Hf", "Hf", "Hf", "Pb", "Pb", "Pb", "Pb"], "cell": [[5.709, 0.0, 0.0], [0.0, 5.709, 0.0], [0.0, 0.0, 8.353103]], "positions": [[1.173527, 1.679736, 8.12965], [4.028027, 1.174764, 0.223453], [1.680973, 4.534236, 8.12965], [4.535473, 4.029264, 0.223453], [0.317404, 0.039551, 2.088276], [2.537096, 2.894051, 2.088276], [1.173527, 1.679736, 4.400004], [4.028027, 1.174764, 3.953098], [1.680973, 4.534236, 4.400004], [4.535473, 4.029264, 3.953098], [5.391596, -0.039551, 6.264827], [3.171904, 2.814949, 6.264827], [0.0, -0.0, -0.0], [2.8545, 2.8545, -0.0], [0.0, -0.0, 4.176551], [2.8545, 2.8545, 4.176551], [2.845211, -0.085899, 2.088276], [0.009289, 2.768601, 2.088276], [2.863789, 0.085899, 6.264827], [-0.009289, 2.940399, 6.264827]]}}, {"material": "LaInO₃", "is_an_ordered_model_of_an_alloy": false, "strains_along_the_cell_vectors_in_the_plane_percent": [-2.23, -2.23], "principal_strains_in_the_plane_percent": [-2.23, -2.23], "strain_along_the_growth_percent": 2.55, "mean_bonds_A": {"In–O": 2.154}, "mean_B_O_B_angles_degrees": {"in the plane": 143.9, "across the plane": 145.7}, "electronic_permittivity_r2scan": 4.46, "share_of_exact_exchange": 0.224, "orbitals_of_the_edges_r2scan": {"valence": {"O 2p": 0.928, "In 4d": 0.061, "La 4f": 0.008}, "conduction": {"O 2s": 0.253, "O 2p": 0.154, "In 5s": 0.333, "La 5s": 0.023, "La 6s": 0.225, "La 4f": 0.011}}, "gap_eV": {"r²SCAN": 3.572, "HSE06": 4.409, "dielectric-dependent hybrid": 4.899, "that hybrid with spin–orbit coupling": 4.899}, "structure_before_relaxing_A": {"symbols": ["O", "O", "O", "O", "O", "O", "O", "O", "O", "O", "O", "O", "In", "In", "In", "In", "La", "La", "La", "La"], "cell": [[5.709, 0.0, 0.0], [0.0, 5.709, 0.0], [0.0, 0.0, 8.369304]], "positions": [[1.284525, 1.569975, -0.209248], [4.139025, 1.284525, 0.209248], [1.569975, 4.424475, -0.209248], [4.424475, 4.139025, 0.209248], [0.28543, 0.0, 2.092326], [2.56907, 2.8545, 2.092326], [1.284525, 1.569975, 4.3939], [4.139025, 1.284525, 3.975404], [1.569975, 4.424475, 4.3939], [4.424475, 4.139025, 3.975404], [-0.28543, 0.0, 6.276978], [3.13993, 2.8545, 6.276978], [0.0, 0.0, 0.0], [2.8545, 2.8545, 0.0], [0.0, 0.0, 4.184652], [2.8545, 2.8545, 4.184652], [2.8545, 0.0, 2.092326], [0.0, 2.8545, 2.092326], [2.8545, 0.0, 6.276978], [0.0, 2.8545, 6.276978]]}, "structure_after_relaxing_A": {"symbols": ["O", "O", "O", "O", "O", "O", "O", "O", "O", "O", "O", "O", "In", "In", "In", "In", "La", "La", "La", "La"], "cell": [[5.709, 0.0, 0.0], [0.0, 5.709, 0.0], [0.0, 0.0, 8.467181]], "positions": [[1.137207, 1.713702, 7.94975], [3.991707, 1.140798, 0.517431], [1.717293, 4.568202, 7.94975], [4.571793, 3.995298, 0.517431], [0.618245, 0.212892, 2.116795], [2.236255, 3.067392, 2.116795], [1.137207, 1.713702, 4.751022], [3.991707, 1.140798, 3.716159], [1.717293, 4.568202, 4.751022], [4.571793, 3.995298, 3.716159], [5.090755, -0.212892, 6.350386], [3.472745, 2.641608, 6.350386], [0.0, -0.0, -0.0], [2.8545, 2.8545, -0.0], [0.0, 0.0, 4.23359], [2.8545, 2.8545, 4.23359], [2.935065, -0.26053, 2.116795], [-0.080565, 2.59397, 2.116795], [2.773935, 0.26053, 6.350386], [0.080565, 3.11503, 6.350386]]}}], "superlattice": {"thicknesses_A": {"LaInO₃": 23.3, "PbHfO₃": 27.1}, "atoms_held": [1, 3, 6, 8, 11, 14, 17, 20, 23, 26, 29, 31, 34, 36, 39, 42, 45, 48, 51, 53, 56, 59, 63, 66, 70, 73, 76, 79, 82, 85, 89, 92, 95, 98, 102, 105, 108, 111, 115, 118], "structure_before_relaxing_A": {"symbols": ["O", "O", "O", "O", "O", "O", "O", "O", "O", "O", "O", "O", "O", "O", "O", "O", "O", "O", "O", "O", "O", "O", "O", "O", "O", "O", "O", "O", "O", "O", "O", "O", "O", "In", "In", "In", "In", "In", "In", "In", "In", "In", "In", "In", "La", "La", "La", "La", "La", "La", "La", "La", "La", "La", "La", "O", "O", "O", "O", "O", "O", "O", "O", "O", "O", "O", "O", "O", "O", "O", "O", "O", "O", "O", "O", "O", "O", "O", "O", "O", "O", "O", "O", "O", "O", "O", "O", "O", "O", "O", "O", "O", "O", "O", "Hf", "Hf", "Hf", "Hf", "Hf", "Hf", "Hf", "Hf", "Hf", "Hf", "Hf", "Hf", "Hf", "Pb", "Pb", "Pb", "Pb", "Pb", "Pb", "Pb", "Pb", "Pb", "Pb", "Pb", "Pb", "Pb"], "cell": [[5.709, 0.0, 0.0], [0.0, 5.709, 0.0], [0.0, 0.0, 50.432332]], "positions": [[1.137207, 1.713702, 49.914902], [1.137207, 1.713702, 7.94975], [1.137207, 1.713702, 16.416931], [3.991707, 1.140798, 8.984612], [3.991707, 1.140798, 17.451793], [1.717293, 4.568202, 49.914902], [1.717293, 4.568202, 7.94975], [1.717293, 4.568202, 16.416931], [4.571793, 3.995298, 8.984612], [4.571793, 3.995298, 17.451793], [0.618245, 0.212892, 2.116795], [0.618245, 0.212892, 10.583976], [0.618245, 0.212892, 19.051157], [2.236255, 3.067392, 2.116795], [2.236255, 3.067392, 10.583976], [2.236255, 3.067392, 19.051157], [1.137207, 1.713702, 4.751022], [1.137207, 1.713702, 13.218203], [1.137207, 1.713702, 21.685384], [3.991707, 1.140798, 3.716159], [3.991707, 1.140798, 12.18334], [3.991707, 1.140798, 20.650521], [1.717293, 4.568202, 4.751022], [1.717293, 4.568202, 13.218203], [1.717293, 4.568202, 21.685384], [4.571793, 3.995298, 3.716159], [4.571793, 3.995298, 12.18334], [4.571793, 3.995298, 20.650521], [5.090755, 5.496108, 6.350386], [5.090755, 5.496108, 14.817567], [3.472745, 2.641608, 6.350386], [3.472745, 2.641608, 14.817567], [3.472745, 2.641608, 23.284748], [-0.0, -0.0, 0.0], [-0.0, -0.0, 8.467181], [-0.0, -0.0, 16.934362], [2.8545, 2.8545, 8.467181], [2.8545, 2.8545, 16.934362], [-0.0, -0.0, 4.23359], [-0.0, -0.0, 12.700771], [-0.0, -0.0, 21.167952], [2.8545, 2.8545, 4.23359], [2.8545, 2.8545, 12.700771], [2.8545, 2.8545, 21.167952], [2.935065, 5.44847, 2.116795], [2.935065, 5.44847, 10.583976], [2.935065, 5.44847, 19.051157], [5.628435, 2.59397, 2.116795], [5.628435, 2.59397, 10.583976], [5.628435, 2.59397, 19.051157], [2.773935, 0.26053, 6.350386], [2.773935, 0.26053, 14.817567], [0.080565, 3.11503, 6.350386], [0.080565, 3.11503, 14.817567], [0.080565, 3.11503, 23.284748], [1.173527, 1.679736, 25.149571], [1.173527, 1.679736, 33.502674], [1.173527, 1.679736, 41.855777], [4.028027, 1.174764, 25.596477], [4.028027, 1.174764, 33.94958], [4.028027, 1.174764, 42.302683], [4.028027, 1.174764, 0.223453], [1.680973, 4.534236, 25.149571], [1.680973, 4.534236, 33.502674], [1.680973, 4.534236, 41.855777], [4.535473, 4.029264, 25.596477], [4.535473, 4.029264, 33.94958], [4.535473, 4.029264, 42.302683], [4.535473, 4.029264, 0.223453], [0.317404, 0.039551, 27.4613], [0.317404, 0.039551, 35.814403], [0.317404, 0.039551, 44.167506], [2.537096, 2.894051, 27.4613], [2.537096, 2.894051, 35.814403], [2.537096, 2.894051, 44.167506], [1.173527, 1.679736, 29.773028], [1.173527, 1.679736, 38.126131], [1.173527, 1.679736, 46.479234], [4.028027, 1.174764, 29.326122], [4.028027, 1.174764, 37.679225], [4.028027, 1.174764, 46.032328], [1.680973, 4.534236, 29.773028], [1.680973, 4.534236, 38.126131], [1.680973, 4.534236, 46.479234], [4.535473, 4.029264, 29.326122], [4.535473, 4.029264, 37.679225], [4.535473, 4.029264, 46.032328], [5.391596, 5.669449, 23.284748], [5.391596, 5.669449, 31.637851], [5.391596, 5.669449, 39.990954], [5.391596, 5.669449, 48.344057], [3.171904, 2.814949, 31.637851], [3.171904, 2.814949, 39.990954], [3.171904, 2.814949, 48.344057], [-0.0, -0.0, 25.373024], [-0.0, -0.0, 33.726127], [-0.0, -0.0, 42.07923], [2.8545, 2.8545, 25.373024], [2.8545, 2.8545, 33.726127], [2.8545, 2.8545, 42.07923], [2.8545, 2.8545, 0.0], [-0.0, -0.0, 29.549575], [-0.0, -0.0, 37.902678], [-0.0, -0.0, 46.255781], [2.8545, 2.8545, 29.549575], [2.8545, 2.8545, 37.902678], [2.8545, 2.8545, 46.255781], [2.845211, 5.623101, 27.4613], [2.845211, 5.623101, 35.814403], [2.845211, 5.623101, 44.167506], [0.009289, 2.768601, 27.4613], [0.009289, 2.768601, 35.814403], [0.009289, 2.768601, 44.167506], [2.863789, 0.085899, 23.284748], [2.863789, 0.085899, 31.637851], [2.863789, 0.085899, 39.990954], [2.863789, 0.085899, 48.344057], [5.699711, 2.940399, 31.637851], [5.699711, 2.940399, 39.990954], [5.699711, 2.940399, 48.344057]]}, "structure_after_relaxing_A": {"symbols": ["O", "O", "O", "O", "O", "O", "O", "O", "O", "O", "O", "O", "O", "O", "O", "O", "O", "O", "O", "O", "O", "O", "O", "O", "O", "O", "O", "O", "O", "O", "O", "O", "O", "In", "In", "In", "In", "In", "In", "In", "In", "In", "In", "In", "La", "La", "La", "La", "La", "La", "La", "La", "La", "La", "La", "O", "O", "O", "O", "O", "O", "O", "O", "O", "O", "O", "O", "O", "O", "O", "O", "O", "O", "O", "O", "O", "O", "O", "O", "O", "O", "O", "O", "O", "O", "O", "O", "O", "O", "O", "O", "O", "O", "O", "Hf", "Hf", "Hf", "Hf", "Hf", "Hf", "Hf", "Hf", "Hf", "Hf", "Hf", "Hf", "Hf", "Pb", "Pb", "Pb", "Pb", "Pb", "Pb", "Pb", "Pb", "Pb", "Pb", "Pb", "Pb", "Pb"], "cell": [[5.709, 0.0, 0.0], [0.0, 5.709, 0.0], [0.0, 0.0, 50.432332]], "positions": [[1.107006, 1.797679, 50.264215], [1.137207, 1.713702, 7.94975], [1.137666, 1.708814, 16.407098], [3.991707, 1.140798, 8.984612], [3.983142, 1.131705, 17.454522], [1.838468, 4.627832, 50.249171], [1.717293, 4.568202, 7.94975], [1.715603, 4.565851, 16.414952], [4.571793, 3.995298, 8.984612], [4.569172, 3.994111, 17.469889], [0.579193, 0.177362, 2.156363], [0.618245, 0.212892, 10.583976], [0.605515, 0.202283, 19.044611], [2.30642, 3.015282, 2.084213], [2.236255, 3.067392, 10.583976], [2.244164, 3.059297, 19.043031], [1.133536, 1.724759, 4.735976], [1.137207, 1.713702, 13.218203], [1.01282, 1.805149, 21.557673], [3.989011, 1.143947, 3.73118], [3.991707, 1.140798, 12.18334], [3.978201, 1.132472, 20.651407], [1.726708, 4.572517, 4.735199], [1.717293, 4.568202, 13.218203], [1.678028, 4.533034, 21.619755], [4.569092, 3.992167, 3.720699], [4.571793, 3.995298, 12.18334], [4.560193, 3.979805, 20.737732], [5.091866, 5.493724, 6.35428], [5.090755, 5.496108, 14.817567], [3.474077, 2.638466, 6.356685], [3.472745, 2.641608, 14.817567], [3.366995, 2.859761, 23.342023], [0.014838, -0.049995, 0.017018], [0.0, 0.0, 8.467181], [-0.005185, -8.4e-05, 16.934595], [2.8545, 2.8545, 8.467181], [2.855191, 2.849479, 16.935188], [-0.010166, -0.003402, 4.246775], [0.0, 0.0, 12.700771], [-0.00272, 0.005658, 21.159456], [2.865924, 2.856265, 4.243802], [2.8545, 2.8545, 12.700771], [2.828357, 2.810855, 21.173007], [2.91404, 5.466634, 2.12553], [2.935065, 5.44847, 10.583976], [2.921592, 5.4334, 19.050098], [5.650407, 2.583988, 2.121971], [5.628435, 2.59397, 10.583976], [5.629037, 2.597112, 19.082971], [2.773562, 0.259313, 6.350945], [2.773935, 0.26053, 14.817567], [0.081415, 3.111371, 6.351942], [0.080565, 3.11503, 14.817567], [0.046695, 3.102727, 23.223975], [1.145888, 1.716471, 25.020757], [1.173527, 1.679736, 33.502674], [1.166914, 1.688422, 41.856534], [4.039921, 1.210541, 25.695333], [4.028027, 1.174764, 33.94958], [4.032205, 1.183362, 42.303373], [4.031041, 1.241464, 0.522223], [1.589029, 4.467972, 25.016174], [1.680973, 4.534236, 33.502674], [1.684868, 4.542383, 41.848602], [4.523919, 4.051639, 25.638819], [4.535473, 4.029264, 33.94958], [4.529068, 4.037208, 42.299304], [4.477879, 4.027123, 0.532728], [0.351615, 0.003238, 27.460065], [0.317404, 0.039551, 35.814403], [0.331111, 0.068593, 44.163114], [2.514194, 2.91005, 27.458592], [2.537096, 2.894051, 35.814403], [2.521732, 2.920468, 44.165506], [1.182958, 1.677415, 29.788162], [1.173527, 1.679736, 38.126131], [1.180123, 1.687099, 46.45768], [4.031959, 1.184392, 29.309174], [4.028027, 1.174764, 37.679225], [4.072912, 1.231951, 45.9732], [1.675325, 4.533917, 29.791096], [1.680973, 4.534236, 38.126131], [1.683149, 4.543785, 46.479966], [4.524919, 4.047945, 29.309966], [4.535473, 4.029264, 37.679225], [4.490893, 4.078261, 46.013823], [5.27574, 5.558312, 23.344644], [5.388384, 5.667737, 31.635909], [5.391596, 5.669449, 39.990954], [5.3786, 5.88425, 48.315799], [3.178875, 2.818388, 31.635891], [3.171904, 2.814949, 39.990954], [3.149933, 2.878757, 48.366965], [-0.017799, 0.049484, 25.372901], [0.0, 0.0, 33.726127], [4.4e-05, -0.004752, 42.080286], [2.868403, 2.862842, 25.357471], [2.8545, 2.8545, 33.726127], [2.853174, 2.854055, 42.08055], [2.831547, 2.832101, 0.006609], [0.011485, 0.014961, 29.545062], [0.0, 0.0, 37.902678], [-0.00994, -0.026803, 46.25523], [2.845098, 2.861943, 29.542031], [2.8545, 2.8545, 37.902678], [2.863485, 2.840446, 46.24821], [2.878186, 5.64179, 27.497787], [2.845211, 5.623101, 35.814403], [2.846846, 5.595583, 44.164786], [-0.017302, 2.846579, 27.458267], [0.009289, 2.768601, 35.814403], [0.00751, 2.71671, 44.166249], [2.80546, 0.076255, 23.211259], [2.865434, 0.089931, 31.646474], [2.863789, 0.085899, 39.990954], [2.826819, -0.066933, 48.336685], [5.697447, 2.9516, 31.646244], [5.699711, 2.940399, 39.990954], [5.728861, 2.677234, 48.334767]]}}, "run_times": ["r²SCAN relaxation of a strained layer in the DFT code, 4 runs (20 atoms): 54 to 100 s each on 16 vCPUs (Intel Xeon).", "r²SCAN bands and permittivity of a strained layer in the DFT code, 2 runs (20 atoms): 110 to 175 s each on 16 vCPUs (AMD EPYC, Intel Xeon).", "r²SCAN, HSE06, dielectric-dependent hybrid and spin–orbit levels of a strained layer in the DFT code, 2 runs (20 atoms): 267 to 445 s each on 16 vCPUs (Intel Xeon).", "r²SCAN relaxation of the superlattice (120 atoms): 458 s on 16 vCPUs (Intel Xeon)."]}